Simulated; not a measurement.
{"formula": "MgAu6Ge2", "space_group": "C2/m", "property": "plasma frequency and Fermi velocity", "method": {"name": "r²SCAN", "program": "The DFT code and BoltzTraP2 26.3.1", "known_error": "In our tests on 28 metals, its plasma frequencies missed the measured ones by 13% in the median and were mostly too high, most of all in the magnets Fe and FeSn, at 1.7 and 2.6 times the measured."}, "notes": ["BoltzTraP2 interpolated the bands from 2654 irreducible k-points. The sums over the Fermi surface are at 300 K, without spin–orbit coupling. The plasma frequency is Drude's, unscreened. All electrons are taken to have one mean free path λ, which isn't calculated. Correlations that make electrons heavier are left out."], "structure": {"cell": {"a": 11.066, "b": 4.842, "c": 7.87, "beta": 127.18}, "sites": [["Mg", "2a", 0, 0, 0], ["Au", "4i", 0.1498, 0, 0.8182], ["Au", "4i", 0.325, 0, 0.3608], ["Au", "4i", 0.5373, 0, 0.8612], ["Ge", "4i", 0.1461, 0, 0.4748]], "relaxed_in": "r²SCAN", "starting_structure": "a calculated one from the Alexandria database"}, "values": {"plasma_frequency_eV": 5.67, "rms_fermi_velocity_1e5_m_per_s": 9.1, "resistivity_times_mean_free_path_1e-16_ohm_m2": 14.6, "lowest_plasma_frequency_eV": 5.5, "highest_plasma_frequency_eV": 5.95, "resistivity_times_mean_free_path_along_best_axis_1e-16_ohm_m2": 13.2, "resistivity_times_mean_free_path_along_worst_axis_1e-16_ohm_m2": 16.1}, "ground_state": {"method": "r²SCAN", "program": "dft", "energy_above_hull_meV_per_atom": 126, "magnetic_order": "none"}, "notes_on_the_results": {"notes": ["The plasma frequency is 5.95 eV at 3° from a, 5.54 along b and 5.50 at 3° from the normal to the ab plane, with a root mean square of 5.67. On their own k-mesh, these sums have 0.28 states per eV and atom at the Fermi level.", "The resistivity times λ is 13.2 × 10⁻¹⁶ Ω m² at 8° from a, 14.6 along b and 16.1 at 8° from the normal to the ab plane, with a harmonic mean of 14.6."]}, "run_times": {"this_property": ["r²SCAN single point with band energies, 9 runs (9 atoms, 288 k-points): from 15 s (bands at 128 k-points) to 36 s (bands at 885 k-points) on 16 vCPUs, summing to 3.6 min.", "BoltzTraP2, band interpolation and Boltzmann transport, 4 runs (9 atoms, 5 bands): from 8 s (128 irreducible k-points) to 40 s (2,654 irreducible k-points) on 4 vCPUs (AMD EPYC), summing to 67 s.", "Together these used 63 vCPU-minutes."]}}